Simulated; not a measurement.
{"formula": "C18H28Cl2F10P2Pd", "space_group": "P-1", "property": "relaxed structure and formation energy", "method": {"name": "r²SCAN+rVV10", "program": "dft", "known_error": "On molecular and organic crystals with hydrogen in our tests, none with a Hubbard U, it put 14 formation energies 0.1 eV per atom below their measured enthalpies, and made volumes 5% too small, on average. Its competing phases and elements may have used any of our builds. Put on one zero, their energies agreed within 0.13 meV per atom in nine of ten, but about one magnetic run in fifty ended in another state."}, "notes": ["The hull is built from a list of measured and predicted phases of these elements, in the same method. Most of those were relaxed by a learned potential and then loosely by DFT, which in a few left the potential's cell as it was.", "In our tests the cohesive energies of 22 transition metals missed by 0.4 eV per atom on average, and a compound carries its elements' errors in proportion.", "The formation energy leaves out zero-point energy, which matters with so much hydrogen.", "The cohesive energy is relative to free atoms, and not to free molecules.", "An organic compound can lie far above the hull and still keep, since its bonds change only over high barriers.", "The groups are judged by their atoms' distances, and leave out bonds to metals.", "A label such as C1 counts that element's sites, in the structure's order.", "Our list of phases has no other structure of this formula, so none was compared.", "In a crystal of molecules, the gap in r²SCAN+rVV10 was typically 35 to 45% narrower than by G₀W₀ in our tests."], "structure": {"cell": {"a": 8.069, "b": 8.557, "c": 9.487, "alpha": 77.54, "beta": 76.7, "gamma": 75.74}, "sites": [["Pd", "1a", 0, 0, 0], ["C", "2i", 0.0557, 0.2409, 0.6522], ["C", "2i", 0.0813, 0.6356, 0.3311], ["C", "2i", 0.1689, 0.8369, 0.6647], ["C", "2i", 0.1728, 0.5581, 0.1994], ["C", "2i", 0.2623, 0.3592, 0.8746], ["C", "2i", 0.2935, 0.9362, 0.6833], ["C", "2i", 0.3422, 0.2113, 0.7982], ["C", "2i", 0.4398, 0.8268, 0.7588], ["C", "2i", 0.4531, 0.2575, 0.6481], ["P", "2i", 0.1759, 0.1018, 0.7878], ["H", "2i", 0.062, 0.9121, 0.6127], ["H", "2i", 0.1118, 0.7743, 0.7712], ["H", "2i", 0.182, 0.3261, 0.9809], ["H", "2i", 0.1841, 0.4563, 0.8073], ["H", "2i", 0.2406, 0.7446, 0.597], ["H", "2i", 0.3495, 0.9967, 0.5752], ["H", "2i", 0.3668, 0.4086, 0.8925], ["H", "2i", 0.3744, 0.3403, 0.5719], ["H", "2i", 0.3884, 0.7708, 0.8701], ["H", "2i", 0.4231, 0.1209, 0.8686], ["H", "2i", 0.4508, 0.6797, 0.3381], ["H", "2i", 0.462, 0.1087, 0.2342], ["H", "2i", 0.5047, 0.7288, 0.6958], ["H", "2i", 0.4758, 0.8491, 0.4016], ["Cl", "2i", 0.2248, 0.973, 0.1239], ["F", "2i", 0.1126, 0.211, 0.5135], ["F", "2i", 0.1147, 0.6345, 0.0767], ["F", "2i", 0.1526, 0.4021, 0.2245], ["F", "2i", 0.1521, 0.5553, 0.4482], ["F", "2i", 0.3449, 0.5519, 0.1749]], "relaxed_in": "r²SCAN+rVV10", "before_relaxation": {"source": "a measured one from the Crystallography Open Database", "space_group": "P-1", "cell": {"a": 8.147, "b": 8.856, "c": 9.608, "alpha": 77.3, "beta": 77.16, "gamma": 75.28}, "sites": [["Pd", "1a", 0, 0, 0], ["C", "2i", 0.0525, 0.2367, 0.6536], ["C", "2i", 0.0775, 0.6409, 0.3325], ["C", "2i", 0.1617, 0.841, 0.6695], ["C", "2i", 0.1719, 0.5624, 0.2041], ["C", "2i", 0.267, 0.3405, 0.8823], ["C", "2i", 0.2896, 0.9374, 0.6867], ["C", "2i", 0.339, 0.2024, 0.8004], ["C", "2i", 0.4314, 0.8305, 0.7626], ["C", "2i", 0.4473, 0.2487, 0.65], ["P", "2i", 0.173, 0.0987, 0.79], ["H", "2i", 0.0622, 0.914, 0.6327], ["H", "2i", 0.1226, 0.7797, 0.7638], ["H", "2i", 0.1926, 0.3067, 0.9731], ["H", "2i", 0.1998, 0.4284, 0.8228], ["H", "2i", 0.22, 0.7686, 0.601], ["H", "2i", 0.3426, 0.9857, 0.5881], ["H", "2i", 0.3623, 0.3752, 0.9038], ["H", "2i", 0.3716, 0.3199, 0.5857], ["H", "2i", 0.3813, 0.7838, 0.8601], ["H", "2i", 0.4206, 0.1236, 0.8586], ["H", "2i", 0.466, 0.6975, 0.3396], ["H", "2i", 0.4878, 0.1075, 0.2302], ["H", "2i", 0.4928, 0.746, 0.7072], ["H", "2i", 0.4951, 0.847, 0.3914], ["Cl", "2i", 0.2244, 0.9665, 0.1222], ["F", "2i", 0.1099, 0.2064, 0.5189], ["F", "2i", 0.1153, 0.6392, 0.0817], ["F", "2i", 0.1468, 0.4135, 0.2272], ["F", "2i", 0.1506, 0.5608, 0.4489], ["F", "2i", 0.3393, 0.5524, 0.1828]]}}, "values": {"formation_energy_eV_per_atom": -0.52, "energy_above_hull_meV_per_atom": 219, "cohesive_energy_eV_per_atom": 4.24, "band_gap_eV": 2.7, "gap_is_direct": true, "least_direct_gap_eV": 2.7, "density_g_per_cm3": 1.84, "volume_Å3_per_atom": 9.98, "magnetic_order": "none", "covalent_groups_of_non_metals_per_formula_unit": {"C9H14F5P": 2}, "dimensions_of_bonding": 0, "is_polar": false, "nearest_neighbours_Å": {"C–H": 1.09, "C–C": 1.33, "C–F": 1.33, "C–P": 1.83, "Pd–Cl": 2.32, "Pd–P": 2.32}, "neighbours": {"Pd": "2 P at 2.32 Å and 2 Cl at 2.32 Å [PdP₂Cl₂ square]", "C1": "1 C at 1.33 Å, 1 F at 1.35 Å (C–C–F 115°) and 1 P at 1.83 Å", "C2": "2 C at 1.33 and 1.50 Å and 1 F at 1.34 Å", "C3, C5, C8 and C9": "3 H at 1.09 Å and 1 C at 1.52 to 1.53 Å", "C4": "3 F (1 at 1.33, 1 at 1.34 and 1 at 1.35 Å) and 1 C at 1.50 Å", "C6 and C7": "1 H at 1.09 Å, 2 C at 1.52 to 1.53 Å (C–C–C 111 to 112°) and 1 P at 1.85 Å", "P": "3 C (1 at 1.83 and 2 at 1.85 Å) and 1 Pd at 2.32 Å", "H1, H2, H3, H4, H5, H6, H7, H8, H9, H10, H11, H12, H13 and H14": "1 C at 1.09 Å", "Cl": "1 Pd at 2.32 Å", "F1, F2, F3, F4 and F5": "1 C at 1.33 to 1.35 Å"}, "lowest_mixture_of_other_formulas": [{"formula": "CH4", "space_group": "I-43m", "share_of_atoms": 0.574, "formation_energy_eV_per_atom": -0.258, "structure_is_from": "the Materials Project"}, {"formula": "PF5", "space_group": "P6_3/mmc", "share_of_atoms": 0.197, "formation_energy_eV_per_atom": -2.827, "structure_is_from": "the Materials Project"}, {"formula": "C", "share_of_atoms": 0.18}, {"formula": "PdCl2", "space_group": "P2_1/c", "share_of_atoms": 0.049, "formation_energy_eV_per_atom": -0.712, "structure_is_from": "the Materials Project"}], "energy_above_that_mixture_meV_per_atom": 219}, "measured": ["Measured at 100 K: a = 8.147 Å, b = 8.856 Å, c = 9.608 Å, α = 77.30°, β = 77.16° and γ = 75.28° (Brisdon et al., Dalton transactions, 2015; COD 7035973). The relaxed volume is 5.4% smaller. In the measured cell, the relaxed fractional coordinates put every atom but H within 0.17 Å of its measured place, and every H within 0.30 Å. A measured place of H is often rough, above all where it was found with X-rays, which hardly see H and put it too near the atom that it is bonded to."], "notes_on_the_results": {"notes": ["DFT reaches this structure both by itself and after a learned potential has taken the relaxation's first steps. No distortion of lower symmetry was looked for, except any that an order of spins or orbitals brings, so the crystal may be unstable against one.", "Its volume ends 5% smaller than in the measured structure from which it began. The calculation leaves out thermal and zero-point expansion.", "The strongest bonds, judged by their lengths, form separate PdC₁₈P₂H₂₈Cl₂F₁₀ groups, and the shortest contact between those is H–H at 2.20 Å. Between atoms other than H it is F–F at 2.74 Å.", "The formation energy is relative to fcc Pd (ferromagnetic in r²SCAN+rVV10, unlike the real metal; the moments lower that metal by about 10 meV per Pd atom), graphite, black P (measured enthalpies usually start from red P or else from white P, which lies higher), H₂ molecules, Cl₂ molecules and F₂ molecules.", "No moments survive from a start with parallel spins.", "The band gap is direct, at the zone-boundary point k = (0.5, 0, 0.5). The valence bands are as high at the zone-boundary point k = (0.5, 0, 0), to within 0.01 eV. Here k is in the reciprocal axes of the conventional cell."]}, "run_times": {"relaxation_and_ground_state": ["The learned potential PET-MAD, first guess at the structure, which DFT may not use (61 atoms): 51 s on 4 vCPUs (Intel Xeon).", "r²SCAN+rVV10 single point, 2 runs (61 atoms, 18 k-points, spin-polarised): 18 to 19 s each on 16 vCPUs (Intel Xeon).", "r²SCAN+rVV10 relaxation, 4 runs (61 atoms): from 17 s (72 k-points, 2 steps) to 58 s (18 k-points, 16 steps) on 16 vCPUs, summing to 2.0 min.", "r²SCAN+rVV10 single point with band energies, 2 runs (61 atoms, 18 k-points): 18 s (bands at 46 k-points) and 27 s (bands at 70 k-points) on 16 vCPUs.", "Together these used 58 vCPU-minutes."]}}